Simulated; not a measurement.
{"formula": "Cu2AuGe", "space_group": "Pnma", "property": "plasma frequency and Fermi velocity", "method": {"name": "r²SCAN", "program": "The DFT code and BoltzTraP2 26.3.1", "known_error": "In our tests on 28 metals, its plasma frequencies missed the measured ones by 13% in the median and were mostly too high, most of all in the magnets Fe and FeSn, at 1.7 and 2.6 times the measured."}, "notes": ["BoltzTraP2 interpolated the bands from 2626 irreducible k-points. The sums over the Fermi surface are at 300 K, without spin–orbit coupling. The plasma frequency is Drude's, unscreened. All electrons are taken to have one mean free path λ, which isn't calculated. Correlations that make electrons heavier are left out."], "structure": {"cell": {"a": 5.109, "b": 4.308, "c": 10.582}, "sites": [["Cu", "4c", 0.0371, 0.25, 0.0708], ["Cu", "4c", 0.1332, 0.25, 0.8192], ["Au", "4c", 0.0368, 0.25, 0.3267], ["Ge", "4c", 0.183, 0.25, 0.5783]], "relaxed_in": "r²SCAN", "starting_structure": "a calculated one from the Alexandria database"}, "values": {"plasma_frequency_eV": 5.41, "rms_fermi_velocity_1e5_m_per_s": 7.72, "resistivity_times_mean_free_path_1e-16_ohm_m2": 13.7, "lowest_plasma_frequency_eV": 4.51, "highest_plasma_frequency_eV": 6.46, "resistivity_times_mean_free_path_along_best_axis_1e-16_ohm_m2": 10.3, "resistivity_times_mean_free_path_along_worst_axis_1e-16_ohm_m2": 18.2}, "ground_state": {"method": "r²SCAN", "program": "dft", "energy_above_hull_meV_per_atom": 104, "magnetic_order": "none"}, "notes_on_the_results": {"notes": ["The plasma frequency is 6.46 eV along b, 5.06 along c and 4.51 along a, with a root mean square of 5.41. On their own k-mesh, these sums have 0.27 states per eV and atom at the Fermi level.", "The resistivity times λ is 10.3 × 10⁻¹⁶ Ω m² along b, 15.2 along c and 18.2 along a, with a harmonic mean of 13.7."]}, "run_times": {"this_property": ["r²SCAN single point with band energies, 13 runs (16 atoms, 210 k-points): from 14 s (bands at 72 k-points) to 92 s (bands at 320 k-points) on 16 vCPUs (Intel Xeon), summing to 12 min.", "BoltzTraP2, band interpolation and Boltzmann transport, 5 runs (16 atoms, 8 bands): from 7 s (72 irreducible k-points) to 52 s (2,626 irreducible k-points) on 4 vCPUs (AMD EPYC), summing to 93 s.", "Together these used 3.2 vCPU-hours."]}}